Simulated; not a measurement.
{"formula": "Na2GdF6", "space_group": "P321", "property": "relaxed structure and formation energy", "method": {"name": "r²SCAN", "program": "dft", "known_error": "On oxides and halides in our tests, it missed measured formation enthalpies by 0.07 eV per atom and volumes by 1% on average. Its competing phases and elements may have used any of our builds. Put on one zero, their energies agreed within 0.13 meV per atom in nine of ten, but about one magnetic run in fifty ended in another state."}, "notes": ["A learned potential took the relaxation's first steps, and DFT finished it. No distortion of lower symmetry was looked for, except any that an order of spins or orbitals brings, so the crystal may be unstable against one.", "The hull is built from a list of measured and predicted phases of these elements, in the same method. Most of those were relaxed by a learned potential and then loosely by DFT, which in a few left the potential's cell as it was.", "A label such as Na1 counts that element's sites, in the structure's order.", "The formation energy is relative to bcc Na, ferromagnetic hcp Gd and F₂ molecules.", "Our list of phases has no other structure of this formula, so none was compared.", "Its gap is called direct or indirect in the zone of the magnetic cell, which is twice as large as the crystal's primitive cell and folds its bands.", "r²SCAN can choose the wrong magnetic order, or give one to a crystal that really has none."], "caution": "Some of these results are doubtful; see the notes after them.", "values": {"formation_energy_eV_per_atom": -3.226, "energy_above_hull_meV_per_atom": 73, "cohesive_energy_eV_per_atom": 4.5, "band_gap_eV": 0.05, "gap_is_direct": true, "least_direct_gap_eV": 0.05, "density_g_per_cm3": 4.67, "volume_Å3_per_atom": 12.53, "magnetic_order": "antiferromagnetic", "kind_of_order_is_decided_in_this_method": true, "net_moment_μB_per_formula_unit": 0.0, "dimensions_of_bonding": 3, "is_polar": false, "nearest_neighbours_Å": {"Gd–F": 2.29, "Na–F": 2.3}, "neighbours": {"Na1": "9 F (3 at 2.30, 3 at 2.38 and 3 at 3.01 Å)", "Na2": "9 F (3 at 2.30, 3 at 2.47 and 3 at 2.59 Å)", "Gd": "9 F (3 at 2.29, 3 at 2.35 and 3 at 2.37 Å) [GdF₉ tricapped trigonal prism]", "F1": "2 Na at 2.30 Å and 2 Gd at 2.37 Å", "F2": "2 Na at 2.30 Å and 2 Gd at 2.35 Å", "F3": "1 Gd at 2.29 Å and 4 Na (3 at 2.38 to 2.59 and 1 at 3.01 Å)"}, "shortest_distances_of_other_pairs_Å": {"Na–Na": 3.41, "Gd–Gd": 3.56, "Na–Gd": 3.74}, "lowest_mixture_of_other_formulas": [{"formula": "NaGdF4", "space_group": "P3", "share_of_atoms": 0.667, "formation_energy_eV_per_atom": -3.957, "structure_is_by_analogy": true}, {"formula": "NaF", "space_group": "Fm-3m", "share_of_atoms": 0.222, "formation_energy_eV_per_atom": -2.951, "structure_is_from": "the Materials Project"}, {"formula": "F2", "space_group": "C2/c", "share_of_atoms": 0.111, "formation_energy_eV_per_atom": -0.048, "structure_is_from": "the Materials Project"}], "energy_above_that_mixture_meV_per_atom": 73}, "structure": {"cell": {"a": 6.003, "c": 7.226}, "sites": [["Na", "2d", "1/3", "2/3", 0.449], ["Na", "2d", "1/3", "2/3", 0.9773], ["Gd", "2c", 0, 0, 0.254], ["F", "3e", 0.7502, 0, 0], ["F", "3f", 0.7435, 0, 0.5], ["F", "6g", 0.0151, 0.3873, 0.2336]], "relaxed_in": "r²SCAN", "before_relaxation": {"source": "a guess, made by putting other elements into another crystal's structure, and relaxing or resizing it with learned potentials", "space_group": "P321", "cell": {"a": 5.935, "c": 3.586}, "sites": [["Na", "2d", "1/3", "2/3", 0.4543], ["Gd", "1a", 0, 0, 0], ["F", "3e", 0.6146, 0, 0], ["F", "3f", 0.2541, 0, 0.5]]}}, "notes_on_the_results": {"notes": ["The crystal's relaxation began in space group P321 with 9 atoms in the primitive cell, and didn't keep that symmetry.", "Through its 9 F, each Na shares faces with 5 Na, edges with 6 Gd, and corners with 6 Na. Through its 9 F, Gd shares faces with 2 Gd, and edges with 12 Na.", "The pattern of the opposed spins is in doubt, since the order that was lowest in rougher runs seems to lack a change of structure by which the ground state gained.", "Against the structure on which the magnetic orders were first compared, the lowest one's relaxation shifts atoms by up to 0.14 Å.", "In r²SCAN, a gap as narrow as this crystal's is often half the real one, or less."]}, "run_times": {"relaxation_and_ground_state": ["The learned potential PET-OMat, first guess at the structure, which DFT may not use (9 atoms): 9 s on 4 vCPUs (AMD EPYC).", "r²SCAN single point, 10 runs (spin-polarised): from 13 s (9 atoms, 112 k-points) to 38 s (9 atoms, 576 k-points, light settings) on 4 vCPUs (Intel Xeon), summing to 4.2 min.", "r²SCAN single point, 16 runs (spin-polarised): from 11 s (18 atoms, 126 k-points, light settings) to 74 s (36 atoms, 144 k-points, light settings) on 16 vCPUs (Intel Xeon), summing to 8.4 min.", "r²SCAN relaxation, 2 runs (spin-polarised): 22 s (9 atoms, 360 k-points, 6 steps) and 51 s (36 atoms, 144 k-points, 8 steps) on 16 vCPUs (Intel Xeon).", "r²SCAN single point with band energies, 2 runs (36 atoms, 288 k-points, spin-polarised): 2.4 min (bands at 57 k-points) and 2.6 min (bands at 101 k-points) on 16 vCPUs (Intel Xeon).", "Together these used 4.2 vCPU-hours."]}}